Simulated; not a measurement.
{"formula": "Sn2VF6", "space_group": "C2/c", "property": "electric field gradients and quadrupole couplings", "method": {"name": "r²SCAN+U (U = 1 eV on V)", "program": "dft", "known_error": "In our tests on 74 crystals, none a known magnet or with a U, 83 quadrupole couplings lay typically 10% from the measured ones, but small ones can be far off, and in four salts with nearly degenerate d orbitals Fe's Mössbauer splittings were mostly 1.6 to 3 times too large."}, "notes": ["The gradients are for atoms at rest. Vzz is the tensor's principal value of largest size. A coupling is the size of eQVzz/h, for the isotope's tabulated quadrupole moment Q (Stone, IAEA, INDC(NDS)-0833, 2021). A site's number counts its element's sites in the structure's order.", "Spin–orbit coupling is left out, which can move the gradients at and beside Sn. In our tests it moved some heavy elements' by next to nothing, and Bi's in Bi₂Se₃ by over half.", "The gradients are those of the magnetic state, whose order, uneven filling of the orbitals or slight distortion can give a site a gradient or an asymmetry that the structure's symmetry forbids. Where it makes a site's atoms differ, the largest is given. An NQR line leaves out the hyperfine field of that order, which would split it.", "The remaining notes are on the crystal's structure and ground state.", "In our tests on five chlorides and bromides, the gap in r²SCAN with a U was up to 1.5 eV too narrow. We have tested no fluoride, whose gap may be several eV too narrow.", "r²SCAN+U can choose the wrong magnetic order, or give one to a crystal that really has none."], "caution": "The crystal's structure or ground state is in some doubt; see the notes after the results.", "structure": {"cell": {"a": 9.274, "b": 11.608, "c": 5.293, "beta": 102.8}, "sites": [["Sn", "8f", 0.1512, 0.1218, 0.0961], ["V", "4e", 0, 0.4238, 0.25], ["F", "8f", 0.1083, 0.1507, 0.4618], ["F", "8f", 0.1252, 0.4436, 0.6267], ["F", "8f", 0.1365, 0.3044, 0.097]], "relaxed_in": "r²SCAN+U (U = 1 eV on V)", "starting_structure": "a calculated one from the Alexandria database"}, "values": {"sites": {"Sn": {"Vzz_1e21_V_per_m2": -21.9, "asymmetry": 0.28}, "V": {"Vzz_1e21_V_per_m2": -1.54, "asymmetry": 0.09, "Vzz_axis": "towards a neighbouring F", "isotope": "51V", "quadrupole_coupling_size_MHz": 1.93, "highest_NQR_line_MHz": 0.414}, "F1": {"Vzz_1e21_V_per_m2": 6.95, "asymmetry": 0.62}, "F2": {"Vzz_1e21_V_per_m2": -6.53, "asymmetry": 0.43}, "F3": {"Vzz_1e21_V_per_m2": 7.74, "asymmetry": 0.76}}}, "ground_state": {"method": "r²SCAN+U", "program": "dft", "energy_above_hull_meV_per_atom": 88, "magnetic_order": "antiferromagnetic"}, "notes_on_the_results": {"notes": ["By Löwdin's projections, V's d orbitals hold 3.46 electrons, and dxy + dx²−y² − (dxz + dyz)/2 − dz² is 0.00, with z along the axis of Vzz. These counts move charge from anions to cations, so they compare only between sites with like neighbours, and to about 0.03 electron. A positive imbalance makes Vzz more positive, but uneven p orbitals, which aren't counted, often outweigh it.", "The remaining notes are on the crystal's structure and ground state.", "The crystal's relaxation moved far from the starting structure."]}, "run_times": {"this_property": ["r²SCAN+U single point with electric field gradients (18 atoms, 144 k-points, spin-polarised): 46 s on 16 vCPUs (AMD EPYC).", "r²SCAN+U single point (18 atoms, 144 k-points, spin-polarised): 60 s on 16 vCPUs (AMD EPYC).", "Together these used 28 vCPU-minutes."]}}